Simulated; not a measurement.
{"formula": "InAs3O9", "space_group": "Cc", "property": "Seebeck coefficient against doping and temperature", "of": {"carriers": "holes"}, "method": {"name": "Boltzmann equation at a constant relaxation time, on r²SCAN's bands with spin–orbit coupling", "program": "The DFT code and BoltzTraP2 26.3.1", "known_error": "In our only tests with gaps over 1 eV in r²SCAN, on three oxides and TiCoSb, whose gaps reach 2.2 eV, it fell short of all 14 measured coefficients, typically by a third."}, "notes": ["BoltzTraP2 interpolated the bands from 129 k-points that symmetry leaves distinct, and misses further points near the edges by about 1 meV.", "Each mass is that of one parabolic band with as many holes and the same conductivity or Seebeck coefficient.", "The values without an axis are for grains of all orientations side by side. In so low a symmetry the axes are the conductivity's principal ones, which are found anew at each doping and temperature.", "While one sign of carrier conducts, the coefficient depends on how the relaxation time changes with energy, and not on its length. The second set of values has scattering in proportion to the density of states, which in doped crystals missed measurements by more, nearly always falling short, and sometimes had the wrong sign.", "The highest power factor is sought among the dopings of 10¹⁷ to 10²¹ per cm³ that give the coefficient the carriers' own sign, and leave the Fermi level within 0.5 eV of the gap.", "Doping only moves the Fermi level in the static crystal's bands, which is crude at 10²¹ per cm³. Phonon drag and polarons are left out, and whether the crystal can be so doped or so heated isn't calculated.", "The remaining notes are on the crystal's structure and ground state.", "The gap in r²SCAN is typically 20 to 30% too narrow, by our tests."], "structure": {"cell": {"a": 14.085, "b": 6.863, "c": 10.037, "beta": 128.02}, "sites": [["In", "4a", 0, 0.2338, 0], ["As", "4a", 0.1374, 0.4209, 0.8239], ["As", "4a", 0.2591, 0.0596, 0.7786], ["As", "4a", 0.3616, 0.393, 0.6772], ["O", "4a", 0.0302, 0.3335, 0.8267], ["O", "4a", 0.0985, 0.4853, 0.1458], ["O", "4a", 0.1301, -0.0002, 0.0969], ["O", "4a", 0.2202, 0.4024, 0.4793], ["O", "4a", 0.2457, 0.2408, 0.8896], ["O", "4a", 0.3417, 0.1062, 0.423], ["O", "4a", 0.3522, 0.161, 0.7378], ["O", "4a", 0.3628, 0.4449, 0.2987], ["O", "4a", 0.4773, 0.3903, 0.6751]], "relaxed_in": "r²SCAN", "starting_structure": "a calculated one from the Alexandria database"}, "values": {"net_doping_per_cm3": [1e+18, 1e+19, 1e+20, 1e+21], "seebeck_coefficient_microvolt_per_K": {"300 K": [661, 463, 269, 98], "600 K": [743, 545, 347, 154], "900 K": [787, 588, 390, 194]}, "seebeck_coefficient_with_scattering_by_density_of_states_microvolt_per_K": {"300 K": [582, 385, 192, 29], "600 K": [683, 485, 287, 98], "900 K": [738, 539, 341, 146]}, "seebeck_coefficient_by_axis_microvolt_per_K": {"best conducting": {"300 K": [663, 465, 272, 99], "600 K": [741, 542, 344, 149], "900 K": [779, 581, 382, 184]}, "second": {"300 K": [632, 434, 240, 115], "600 K": [765, 567, 369, 176], "900 K": [809, 611, 412, 217]}, "third": {"300 K": [684, 486, 292, 67], "600 K": [726, 528, 330, 143], "900 K": [785, 587, 389, 197]}}, "conductivity_over_relaxation_time_1e18_per_ohm_m_s": {"300 K": [0.0068, 0.068, 0.65, 4.6], "600 K": [0.0035, 0.035, 0.34, 2.7], "900 K": [0.0021, 0.021, 0.21, 1.8]}, "conductivity_over_relaxation_time_by_axis_1e18_per_ohm_m_s": {"best conducting": {"300 K": [0.013, 0.13, 1.2, 9.0], "600 K": [0.0066, 0.066, 0.64, 5.2], "900 K": [0.0039, 0.039, 0.38, 3.3]}, "second": {"300 K": [0.004, 0.04, 0.37, 2.8], "600 K": [0.0021, 0.021, 0.21, 1.8], "900 K": [0.0014, 0.014, 0.14, 1.3]}, "third": {"300 K": [0.0035, 0.035, 0.34, 2.1], "600 K": [0.0017, 0.017, 0.16, 1.2], "900 K": [0.00096, 0.0096, 0.094, 0.8]}}, "fermi_level_below_the_valence_band_top_eV": {"300 K": [-0.14, -0.08, -0.02, 0.06], "600 K": [-0.35, -0.23, -0.11, 0.02], "900 K": [-0.59, -0.41, -0.23, -0.04]}, "conductivity_mass_in_electron_masses": {"300 K": [4.1, 4.2, 4.3, 6.1], "600 K": [8.1, 8.2, 8.4, 10], "900 K": [13, 13, 14, 16]}, "seebeck_mass_in_electron_masses": {"300 K": [3.7, 3.7, 3.7, 3.5], "600 K": [3.5, 3.5, 3.4, 3.2], "900 K": [3.2, 3.2, 3.2, 3.0]}, "highest_power_factor_over_relaxation_time_1e10_W_per_m_K2_s": {"300 K": 6.0, "600 K": 6.9, "900 K": 6.7}, "doping_at_that_power_factor_per_cm3": {"300 K": 4e+20, "600 K": 6e+20, "900 K": 1e+21}, "seebeck_coefficient_at_that_power_factor_microvolt_per_K": {"300 K": 171, "600 K": 195, "900 K": 197}, "gap_of_these_bands_eV": 3.35}, "ground_state": {"method": "r²SCAN", "program": "dft", "energy_above_hull_meV_per_atom": 22, "magnetic_order": "none"}, "notes_on_the_results": {"notes": ["The bands have a gap of 3.35 eV, against a gap of 3.35 eV without spin–orbit coupling.", "Within 0.3 eV of their top, the valence bands have maxima at Γ (one valley), at the zone-boundary point k = (0, 0, 0.5) (one valley, in one spin–orbit branch, 0.12 eV lower), at the zone-boundary point k = (0.5, 0.5, 0) (one valley, 0.24 eV lower) and at the zone-boundary point k = (0, 0, 0.5) (one valley, in one spin–orbit branch, 0.29 eV lower). Here k is in the reciprocal axes of the conventional cell. Valleys with a barrier of under 15 meV between them count as one. Where the coupling parts the spins, a valley that is named for a point may lie beside it."]}, "run_times": {"this_property": ["r²SCAN+SOC single point with band energies, 3 runs (26 atoms, 30 k-points): from 79 s (bands at 42 k-points) to 2.4 min (bands at 76 k-points) on 16 vCPUs (Intel Xeon), summing to 5.5 min.", "BoltzTraP2, band interpolation and Boltzmann transport (26 atoms, 40 bands, 129 irreducible k-points): 10 s on 4 vCPUs (Intel Xeon).", "BoltzTraP2, band interpolation and search for valleys (26 atoms, 40 bands, 129 irreducible k-points): 3 s on 4 vCPUs (Intel Xeon).", "Together these used 88 vCPU-minutes."]}}